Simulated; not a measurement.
{"material": "amorphous TeO₂", "defect": "V in place of Te", "method": "These results are calculated by density functional theory, in the hybrid HSE06 unless a key names another functional. The film is modelled by 6 periodic cells, with no surface, which were chosen from 8 for a low energy and a wide gap. First the learned potential PET-MAD-S 1.6 quenched them from the melt at about 50 K/ps, with springs to keep hot anions from pairing. r²SCAN then aged each by keeping whichever of over 100 local disturbances lowered it, and r²SCAN+rVV10 relaxed it to zero stress. Plain r²SCAN then relaxed its atoms once more. Each site is a random Te atom of a cell. The film only relaxes about the defect, and isn't melted or annealed with it, so an impurity that was there during growth may be bonded otherwise. Our plane-wave PAW DFT code relaxed each charge at fixed volume and spin, first in r²SCAN (500 eV) from distorted starts and from the neighbouring charges' structures, and then in HSE06 (450 eV) from the best of those, at Γ. Spin–orbit coupling and zero-point motion are left out. Charged cells have Kumagai and Oba's correction, and vertical levels that of Gake et al., both in our own code, with the film's dielectric constants from perturbation theory in r²SCAN, at Γ in one to three of its cells.", "known_error": "In our tests, mostly on vacancies, H and main-group guests in oxides and nitrides, a site's thermodynamic level in HSE06 moved by 0.05 eV in VASP at the same structures (root mean square), by 0.2 in a cell four times as large, and by 0.2 with 60% more starts, which moved a mean of six sites by 0.1. Most hardly moved, and a few by 1 eV or more. Those starts moved HSE06's vertical levels by 0.4 eV, and formation energies in both HSE06 and r²SCAN by 0.2, apart from two sites in Si₃N₄. Where we compared them, HSE06's gaps of such cells lay from about 1.5 eV under measured ones (SiO₂ and AlN) to about 1 over (Nb₂O₅), so whether a level near an edge is in a real film's gap isn't settled.", "check_against_measurements": "In HSE06, eleven vertical levels in amorphous oxides were 0.9 eV from measured absorption, photoemission and detrapping energies (root mean square), which misses our bar of 0.6, though an absorption also has the attraction that these leave out. The error in a change was 1.2 eV, against 2.1 for predicting none. HSE06's thermodynamic levels in two silicate glasses failed against redox potentials in melts: under 80% of pairs were in order, and changes were worse than predicting none. A melt compensates each charge and these cells don't, and the errors follow the defect's charge, by about 1 eV for each unit.", "definitions": "A level is the Fermi level at which two relaxed charges are equal in energy, whatever barrier lies between them. A vertical level keeps the atoms of its first charge, and has no attraction between electron and hole. Each method's edges are its own highest filled and lowest empty levels of the same cell with nothing added. They can be tail states, and they and the film's own traps can lie on the miscoordinated atoms that a fast quench leaves. U is the level at which a charge gains an electron less that at which it loses one. It is given only at sites where every carrier is on or beside the defect, and the spin on the V changes in both steps with no bond between anions made or broken, so its mean needn't be the difference of the mean levels. A carrier counts as spread if under about half of it lies in a sphere of 15 atoms' volume. So small a cell can't hold a shallow, hydrogen-like state. A state with no unpaired electron is spin-restricted. Each method has its own state of each charge, which is the lowest that it found, except that one with a spread carrier has to be 0.7 eV lower to count, and one with a carrier trapped elsewhere 0.5 eV. Charges that weren't tried can be lower, as the film itself can trap further carriers. A bond is any contact within 0.45 Å of the covalent radii's sum that no third atom bridges at over 80°. Formation energies have the Fermi level at the method's own valence edge, and exchange atoms with bcc V and trigonal Te. They leave out what the glass itself gained, where undoing the defect shows a gain. If the V held all the change, its formal valence would be the charge plus 4. An atom's spin or share is that in its Voronoi cell.", "charges_tried": ["+1", "0", "−1", "−2"], "site": "4 of 6", "place_angstrom": [10.24, 5.22, 5.53], "bonds_of_the_Te_that_was_there_in_r2scan": "O at 1.88, O at 1.88, O at 1.89 Å", "the_host_cells_atoms_by_number_of_bonds_in_r2scan": {"O": {"1": 3, "2": 59, "3": 6}, "Te": {"3": 8, "4": 15, "5": 11}}, "structure_before_relaxing_made_from_the_r2scan_host": {"lattice_angstrom": [[12.537, -0.058, 0.458], [-0.056, 11.544, 0.26], [0.458, 0.265, 11.559]], "positions_angstrom": {"O1": [10.78, 6.25, 7.0], "O2": [3.38, 7.62, 10.24], "O3": [12.35, 3.47, 6.59], "O4": [8.45, 5.75, 5.36], "O5": [10.99, 3.39, 11.59], "O6": [0.16, 9.71, 6.45], "O7": [2.92, 10.2, 11.82], "O8": [7.01, 1.0, 10.24], "O9": [11.35, 1.76, 4.79], "O10": [3.28, 4.28, 3.96], "O11": [6.28, 2.68, 6.14], "O12": [9.64, 2.76, 2.69], "O13": [7.9, 2.53, 0.79], "O14": [8.27, 0.73, 6.98], "O15": [9.73, 3.59, 6.33], "O16": [2.31, -0.44, 7.22], "O17": [4.28, 2.74, 9.45], "O18": [11.48, 2.67, 8.94], "O19": [4.43, 6.4, 12.42], "O20": [1.34, 10.95, 2.54], "O21": [1.52, 6.46, 3.62], "O22": [1.85, 5.16, 6.07], "O23": [5.46, 1.57, 0.75], "O24": [4.84, 11.61, 3.21], "O25": [7.72, 4.66, 2.72], "O26": [6.37, 2.29, 3.36], "O27": [4.58, 11.33, 9.63], "O28": [5.67, 8.5, 7.51], "O29": [2.14, 4.3, 10.76], "O30": [10.29, 7.3, 3.62], "O31": [10.35, 7.36, 0.86], "O32": [10.05, 8.6, 7.93], "O33": [11.82, 0.86, 2.49], "O34": [3.6, 8.21, 2.86], "O35": [6.98, 10.05, 10.44], "O36": [2.9, 8.18, 7.57], "O37": [4.67, 8.63, 0.32], "O38": [9.63, 0.25, 1.19], "O39": [6.56, 9.25, 3.88], "O40": [3.01, 2.3, 0.75], "O41": [5.58, 5.67, 7.06], "O42": [5.93, 11.35, 5.8], "O43": [8.91, 8.07, 10.22], "O44": [6.93, 10.94, 1.59], "O45": [7.34, 8.33, 0.96], "O46": [5.19, 3.94, 1.49], "O47": [10.16, 10.73, 6.66], "O48": [1.02, 9.2, 9.26], "O49": [8.82, 2.9, 9.76], "O50": [11.47, 10.47, 4.43], "O51": [7.74, 7.01, 8.02], "O52": [1.34, 2.24, 2.89], "O53": [12.22, 9.39, 1.2], "O54": [3.96, 9.32, 5.34], "O55": [3.1, 5.12, 8.42], "O56": [9.08, 9.53, 2.62], "O57": [1.91, 1.06, 9.57], "O58": [4.04, 6.66, 5.15], "O59": [2.25, 2.69, 7.28], "O60": [9.95, 11.22, 9.35], "O61": [6.67, 5.86, 0.29], "O62": [8.89, 8.91, 5.25], "O63": [5.78, 4.79, 4.5], "O64": [1.53, 4.6, 1.81], "O65": [11.48, 7.15, 9.66], "O66": [12.71, 0.88, 6.87], "O67": [0.73, 7.44, 10.99], "O68": [10.93, 4.95, 2.21], "Te69": [3.86, 4.52, 10.01], "Te70": [11.04, 2.03, 6.73], "Te71": [0.45, 0.61, 3.63], "Te72": [7.11, 2.78, 10.92], "Te73": [6.55, 11.16, 3.78], "Te74": [8.9, 10.4, 8.1], "Te75": [4.1, 9.6, 7.18], "Te76": [10.44, 2.04, 10.33], "Te77": [5.58, 5.74, 1.83], "Te78": [5.58, 11.17, 11.2], "Te79": [6.41, 1.03, 6.96], "Te80": [9.97, 0.86, 2.95], "Te81": [11.49, 6.75, 2.25], "Te82": [1.1, 4.16, 7.5], "Te83": [0.91, 10.87, 0.69], "Te84": [8.3, 8.12, 3.68], "Te85": [2.99, 7.88, 0.73], "Te86": [4.61, 2.18, 2.3], "Te87": [9.21, 4.03, 1.27], "Te88": [3.28, 1.3, 8.41], "Te89": [4.22, 4.83, 5.76], "Te90": [11.85, 8.58, 10.97], "Te91": [7.32, 3.64, 4.33], "Te92": [8.41, 10.08, 0.89], "Te93": [2.71, 7.94, 4.46], "Te94": [1.26, 2.94, 0.89], "Te95": [0.41, 11.0, 7.84], "Te96": [9.75, 6.88, 8.78], "Te97": [1.85, 7.46, 9.15], "Te98": [1.41, 4.57, 3.79], "Te99": [6.65, 7.13, 6.54], "Te100": [11.05, 9.24, 5.81], "Te101": [7.05, 8.03, 10.84], "V102": [10.24, 5.22, 5.53]}}, "gap_in_hse06_ev": 3.91, "gap_in_r2scan_ev": 3.1, "levels": [{"charges": "+1/0", "above_valence_edge_in_hse06_ev": 2.46, "below_conduction_edge_in_hse06_ev": 1.45, "above_valence_edge_in_r2scan_ev": 2.3}, {"charges": "0/−1", "above_valence_edge_in_hse06_ev": 2.49, "below_conduction_edge_in_hse06_ev": 1.42, "above_valence_edge_in_r2scan_ev": 1.46, "notes_on_hse06": ["Here a carrier lies mainly on the film's atoms beyond the defect's first neighbours at charge −1, in a trap that the film has anyway or that the defect made."]}, {"charges": "−1/−2", "above_valence_edge_in_hse06_ev": 2.49, "below_conduction_edge_in_hse06_ev": 1.42, "above_valence_edge_in_r2scan_ev": 2.55, "notes_on_hse06": ["Here a carrier lies mainly on the film's atoms beyond the defect's first neighbours at charge −1 and −2, in a trap that the film has anyway or that the defect made."]}, {"charges": "0/−2", "above_valence_edge_in_hse06_ev": 2.49, "below_conduction_edge_in_hse06_ev": 1.42, "above_valence_edge_in_r2scan_ev": 2.01, "notes_on_hse06": ["Here a carrier lies mainly on the film's atoms beyond the defect's first neighbours at charge −2, in a trap that the film has anyway or that the defect made."]}], "vertical_levels": [{"from_charge": "0", "to_charge": "+1", "above_valence_edge_in_hse06_ev": 0.58, "below_conduction_edge_in_hse06_ev": 3.33}], "gained_by_the_glass_itself_in_hse06_ev": 0.01, "states_in_hse06": [{"charge": "+1", "unpaired_electrons": 0, "lowest_of_the_charges_tried_at_fermi_levels": "below 2.46 eV", "formation_energy_in_r2scan_ev": -6.37, "correction_included_in_hse06_ev": -0.08, "bonds_of_the_added_V": "O at 1.62, O at 1.64, O at 1.76, O at 1.85 Å", "unpaired_electrons_tried_in_either_method": [0], "starts": {"HSE06": 1, "r²SCAN": 12}, "largest_force_ev_per_angstrom": 0.036, "relaxed_positions_of_atoms_that_moved_over_0.15_angstrom": {"O1": [10.59, 6.31, 6.59], "O3": [12.54, 3.5, 6.56], "O4": [8.17, 5.57, 5.34], "O5": [10.87, 3.39, 11.31], "O7": [3.07, 10.14, 11.85], "O8": [6.88, 1.07, 10.14], "O9": [11.57, 1.71, 4.64], "O11": [6.31, 2.75, 6.28], "O12": [9.75, 2.63, 2.47], "O13": [7.89, 2.47, 0.63], "O15": [10.34, 4.13, 5.07], "O16": [2.22, -0.5, 7.04], "O17": [3.95, 2.51, 9.58], "O18": [11.28, 2.57, 8.72], "O19": [4.38, 6.31, 12.54], "O20": [1.51, 10.92, 2.54], "O21": [1.52, 6.45, 3.77], "O22": [1.99, 5.15, 6.15], "O24": [4.92, 11.74, 3.16], "O28": [5.62, 8.49, 7.66], "O29": [1.76, 4.47, 10.77], "O30": [10.39, 6.66, 3.73], "O31": [10.43, 7.39, 1.07], "O33": [11.99, 0.75, 2.4], "O37": [4.75, 8.49, 0.4], "O38": [9.79, 0.13, 1.12], "O39": [6.48, 9.45, 3.84], "O40": [2.82, 2.75, 0.52], "O42": [6.02, 11.49, 5.68], "O46": [5.35, 3.94, 1.49], "O47": [10.03, 10.75, 6.46], "O49": [8.64, 2.94, 9.6], "O50": [11.66, 10.48, 4.44], "O52": [1.46, 2.22, 2.77], "O53": [12.38, 9.44, 1.2], "O55": [3.01, 4.85, 8.54], "O57": [1.7, 0.82, 9.25], "O60": [9.95, 11.28, 9.19], "O62": [8.78, 8.66, 5.18], "O64": [1.34, 4.69, 1.93], "O65": [11.45, 7.28, 9.74], "O66": [12.51, 0.83, 6.89], "O68": [11.11, 4.75, 1.79], "Te69": [3.59, 4.25, 10.3], "Te70": [11.21, 2.2, 6.51], "Te71": [0.63, 0.61, 3.57], "Te73": [6.63, 11.38, 3.75], "Te74": [8.87, 10.49, 7.98], "Te76": [10.22, 2.01, 10.11], "Te80": [10.15, 0.78, 2.83], "Te81": [11.6, 6.49, 2.24], "Te82": [1.29, 4.18, 7.6], "Te83": [1.1, 10.87, 0.69], "Te84": [7.97, 8.25, 3.61], "Te87": [9.28, 3.92, 1.13], "Te90": [11.88, 8.63, 11.13], "Te91": [7.45, 3.81, 4.38], "Te94": [1.03, 3.1, 0.95], "Te96": [9.76, 7.04, 8.8], "V102": [9.92, 5.68, 5.23]}}, {"charge": "0", "unpaired_electrons": 1, "carriers": "on or beside the defect", "lowest_of_the_charges_tried_at_fermi_levels": "above 2.46 eV and below 2.49 eV", "formation_energy_in_r2scan_ev": -4.06, "bonds_of_the_added_V": "O at 1.62, O at 1.91, O at 1.91, O at 1.92, O at 2.12 Å", "atoms_with_most_spin": [{"atom": "V102", "spin": 0.98}], "other_minima": [{"uncorrected_energy_over_this_in_hse06_ev": 0.05, "unpaired_electrons": 1}], "unpaired_electrons_tried_in_either_method": [1], "starts": {"HSE06": 2, "r²SCAN": 20}, "largest_force_ev_per_angstrom": 0.045, "relaxed_positions_of_atoms_that_moved_over_0.15_angstrom": {"O1": [10.76, 6.46, 6.48], "O2": [3.34, 7.5, 10.38], "O3": [12.46, 3.6, 6.29], "O4": [7.98, 5.5, 5.53], "O5": [10.49, 3.65, 10.86], "O6": [-0.22, 10.12, 6.53], "O7": [3.12, 10.13, 11.99], "O8": [6.72, 1.0, 10.17], "O9": [11.46, 1.9, 4.41], "O11": [6.35, 2.81, 6.4], "O12": [9.87, 2.61, 2.1], "O13": [7.77, 2.41, 0.51], "O14": [8.26, 0.92, 7.42], "O15": [10.19, 4.22, 5.0], "O16": [1.87, -0.08, 6.99], "O17": [3.88, 2.59, 9.32], "O18": [10.33, 3.71, 8.1], "O19": [4.49, 6.29, 12.57], "O20": [1.48, 10.99, 2.63], "O21": [1.66, 6.56, 3.54], "O23": [5.28, 1.38, 0.88], "O24": [4.96, 11.56, 3.44], "O26": [6.43, 2.11, 3.44], "O27": [4.64, 10.79, 9.52], "O28": [5.65, 8.51, 7.75], "O29": [1.66, 4.49, 10.61], "O30": [10.16, 6.56, 3.44], "O31": [10.39, 7.52, 0.95], "O32": [9.83, 8.66, 7.79], "O33": [11.98, 0.77, 2.29], "O34": [3.76, 8.24, 2.88], "O35": [7.11, 9.93, 10.55], "O36": [2.89, 8.27, 7.73], "O37": [4.75, 8.47, 0.31], "O38": [9.82, -0.01, 1.06], "O39": [6.68, 9.36, 4.17], "O40": [2.75, 2.75, 0.3], "O41": [5.43, 5.68, 7.13], "O42": [6.2, 11.49, 5.92], "O43": [8.96, 7.88, 10.3], "O44": [7.05, 10.89, 1.74], "O46": [5.28, 3.78, 1.62], "O47": [9.62, 10.72, 6.34], "O48": [1.11, 9.27, 9.5], "O49": [8.0, 3.27, 9.5], "O50": [11.44, 10.71, 4.41], "O51": [7.7, 6.87, 8.12], "O52": [1.43, 2.29, 2.67], "O53": [12.43, 9.45, 1.25], "O54": [4.13, 9.19, 5.47], "O55": [2.83, 4.87, 8.37], "O56": [9.05, 9.36, 2.72], "O57": [1.48, 1.19, 9.19], "O59": [2.22, 2.68, 6.91], "O60": [10.03, 11.02, 9.22], "O62": [8.89, 7.99, 5.14], "O63": [5.71, 4.59, 4.52], "O64": [1.35, 4.75, 1.74], "O65": [11.5, 7.5, 9.59], "O66": [11.94, 1.29, 7.48], "O68": [10.99, 4.8, 1.36], "Te69": [3.49, 4.27, 10.11], "Te70": [10.8, 2.77, 6.09], "Te71": [0.55, 0.79, 3.52], "Te72": [6.68, 2.71, 10.99], "Te73": [6.73, 11.32, 3.95], "Te74": [8.76, 10.45, 8.08], "Te76": [9.75, 2.57, 9.43], "Te77": [5.66, 5.57, 1.96], "Te78": [5.53, 10.92, 11.11], "Te79": [6.4, 1.16, 7.16], "Te80": [10.14, 0.82, 2.72], "Te81": [11.47, 6.46, 2.06], "Te83": [1.15, 10.87, 0.76], "Te84": [7.94, 8.05, 3.55], "Te85": [3.09, 7.74, 0.85], "Te86": [4.77, 2.02, 2.55], "Te87": [9.12, 3.91, 0.94], "Te88": [2.93, 1.29, 8.06], "Te90": [11.95, 8.77, 11.09], "Te91": [7.5, 3.85, 4.55], "Te93": [2.86, 7.97, 4.47], "Te94": [0.99, 3.15, 0.77], "Te95": [0.07, 11.39, 8.04], "Te96": [9.81, 7.05, 8.78], "Te97": [1.82, 7.51, 9.3], "Te99": [6.58, 7.1, 6.7], "Te100": [10.99, 9.5, 5.78], "Te101": [7.07, 7.89, 10.93], "V102": [9.78, 6.07, 5.25]}}, {"charge": "−1", "unpaired_electrons": 0, "carriers": "some trapped elsewhere in the film", "formation_energy_in_r2scan_ev": -2.6, "correction_included_in_hse06_ev": 0.23, "bonds_of_the_added_V": "O at 1.65, O at 1.66, O at 1.74, O at 1.78 Å", "trapped_pairs": [{"what": "a pair of electrons", "mainly_on": [{"atom": "Te88", "share": 0.56, "from_the_added_atom_angstrom": 8.1, "bonds": "O at 1.99, O at 2.06, O at 2.17 Å"}]}], "other_minima": [{"uncorrected_energy_over_this_in_hse06_ev": 1.51, "unpaired_electrons": 0, "carriers": "on or beside the defect"}], "unpaired_electrons_tried_in_either_method": [0, 2], "starts": {"HSE06": 3, "r²SCAN": 27}, "largest_force_ev_per_angstrom": 0.028, "relaxed_positions_of_atoms_that_moved_over_0.15_angstrom": {"O1": [10.68, 6.42, 6.53], "O2": [3.33, 7.31, 10.33], "O3": [12.46, 3.49, 6.47], "O4": [8.09, 5.87, 5.63], "O5": [10.94, 3.33, 11.32], "O6": [0.01, 9.83, 6.22], "O7": [3.13, 10.12, 11.99], "O8": [6.97, 0.86, 10.14], "O11": [5.97, 2.58, 6.02], "O12": [9.67, 2.56, 2.48], "O13": [7.9, 2.38, 0.63], "O14": [8.09, 0.95, 7.06], "O15": [10.14, 4.12, 5.25], "O16": [1.85, 0.05, 7.78], "O17": [4.39, 3.12, 9.2], "O18": [11.01, 2.97, 8.6], "O19": [4.56, 6.31, 12.51], "O20": [1.44, 11.07, 2.57], "O21": [1.71, 6.59, 3.69], "O23": [5.44, 1.34, 0.73], "O24": [4.6, 11.31, 3.05], "O25": [7.55, 4.46, 2.75], "O26": [6.37, 2.02, 3.36], "O27": [4.78, 10.66, 9.48], "O28": [5.69, 8.65, 7.8], "O29": [2.34, 4.33, 10.82], "O30": [10.12, 6.58, 3.8], "O31": [10.24, 7.45, 1.26], "O32": [9.98, 8.78, 7.89], "O35": [7.22, 9.81, 10.42], "O36": [2.92, 8.38, 7.81], "O37": [4.82, 8.45, 0.28], "O38": [9.72, 0.01, 1.08], "O39": [6.26, 8.84, 3.34], "O40": [2.98, 2.17, 0.83], "O42": [5.72, 11.33, 6.87], "O43": [9.03, 7.78, 10.32], "O44": [6.96, 10.79, 1.15], "O45": [7.43, 8.13, 0.93], "O46": [5.15, 3.77, 1.51], "O47": [9.84, 10.85, 6.32], "O48": [1.13, 9.06, 9.84], "O49": [8.55, 2.93, 9.61], "O50": [11.45, 10.61, 4.27], "O53": [12.43, 9.32, 1.36], "O54": [4.38, 9.46, 5.16], "O55": [2.93, 5.31, 8.43], "O56": [8.87, 9.49, 2.67], "O57": [-0.23, 1.03, 9.39], "O60": [9.9, 11.4, 9.01], "O61": [6.74, 5.64, 0.31], "O62": [8.37, 8.72, 5.15], "O63": [5.71, 4.63, 4.51], "O64": [1.65, 4.68, 1.86], "O65": [11.56, 7.35, 9.67], "O66": [12.18, 0.93, 7.02], "O67": [0.39, 7.13, 11.49], "O68": [11.07, 4.72, 1.82], "Te69": [3.94, 4.78, 9.93], "Te70": [10.94, 2.34, 6.48], "Te73": [5.7, 10.45, 4.24], "Te74": [8.73, 10.64, 7.84], "Te75": [4.37, 9.97, 7.76], "Te76": [10.36, 1.98, 10.02], "Te77": [5.73, 5.51, 1.89], "Te78": [5.91, 10.92, 11.29], "Te79": [6.26, 1.42, 7.43], "Te80": [10.05, 0.68, 2.8], "Te81": [11.52, 6.48, 2.21], "Te83": [1.11, 10.78, 0.73], "Te84": [8.01, 8.0, 3.51], "Te85": [3.15, 7.74, 0.8], "Te86": [4.6, 1.98, 2.25], "Te87": [9.31, 3.81, 1.1], "Te88": [3.03, 1.52, 8.62], "Te90": [11.95, 8.54, 11.24], "Te91": [7.2, 3.41, 4.31], "Te92": [8.53, 9.85, 0.8], "Te93": [2.92, 7.98, 4.47], "Te95": [-0.06, 11.32, 8.25], "Te96": [9.88, 7.1, 8.72], "Te100": [11.05, 9.42, 5.72], "Te101": [7.14, 7.79, 10.83], "V102": [9.79, 5.73, 5.33]}}, {"charge": "−2", "unpaired_electrons": 1, "carriers": "some trapped elsewhere in the film", "lowest_of_the_charges_tried_at_fermi_levels": "above 2.49 eV", "formation_energy_in_r2scan_ev": -0.05, "correction_included_in_hse06_ev": 0.48, "bonds_of_the_added_V": "O at 1.61, O at 1.89, O at 1.92, O at 1.96, O at 2.06 Å", "atoms_with_most_spin": [{"atom": "V102", "spin": 0.98}], "trapped_pairs": [{"what": "a pair of electrons", "mainly_on": [{"atom": "Te73", "share": 0.64, "from_the_added_atom_angstrom": 6.2, "bonds": "O at 1.97, O at 2.09, O at 2.30 Å"}]}], "other_minima": [{"uncorrected_energy_over_this_in_hse06_ev": 0.37, "unpaired_electrons": 1}, {"uncorrected_energy_over_this_in_hse06_ev": 0.78, "unpaired_electrons": 1}], "unpaired_electrons_tried_in_either_method": [1, 3], "starts": {"HSE06": 3, "r²SCAN": 23}, "largest_force_ev_per_angstrom": 0.015, "relaxed_positions_of_atoms_that_moved_over_0.15_angstrom": {"O1": [10.85, 6.47, 6.44], "O2": [3.32, 7.32, 10.35], "O4": [8.01, 5.64, 5.66], "O5": [10.31, 3.83, 10.71], "O6": [-0.67, 10.68, 6.43], "O7": [3.22, 10.02, 12.15], "O8": [6.62, 0.98, 10.35], "O9": [11.43, 1.85, 4.45], "O10": [3.11, 4.48, 4.13], "O11": [6.12, 2.81, 6.29], "O12": [10.1, 2.54, 1.89], "O13": [7.78, 2.42, 0.56], "O14": [8.21, 1.2, 7.69], "O15": [10.07, 4.1, 5.16], "O16": [1.52, 0.11, 7.06], "O17": [3.65, 2.59, 9.45], "O18": [10.0, 3.66, 8.01], "O19": [4.43, 6.12, 12.52], "O20": [1.42, 10.82, 2.76], "O21": [1.45, 6.71, 3.82], "O22": [1.64, 5.32, 6.2], "O23": [5.28, 1.29, 1.16], "O24": [4.37, 11.86, 3.83], "O25": [7.62, 4.65, 2.95], "O26": [6.42, 2.19, 3.58], "O27": [4.68, 10.66, 9.6], "O28": [5.95, 8.76, 7.88], "O29": [1.58, 4.43, 10.81], "O30": [10.59, 6.11, 3.47], "O31": [10.41, 7.55, 1.1], "O32": [9.46, 8.67, 7.72], "O33": [11.95, 0.66, 2.34], "O34": [3.7, 7.95, 2.8], "O35": [7.14, 9.85, 10.43], "O36": [3.15, 8.5, 7.91], "O37": [4.79, 8.26, 0.32], "O38": [9.8, -0.08, 1.03], "O39": [6.58, 8.12, 3.82], "O40": [2.77, 2.8, 0.51], "O42": [5.94, 11.56, 7.17], "O43": [9.0, 7.72, 10.35], "O44": [7.01, 10.89, 1.11], "O45": [7.35, 8.19, 0.9], "O46": [5.39, 3.76, 1.58], "O47": [9.21, 10.74, 6.26], "O48": [1.23, 9.32, 9.66], "O49": [7.75, 3.26, 9.55], "O50": [11.02, 10.62, 4.29], "O51": [7.8, 6.63, 8.23], "O52": [1.47, 2.14, 2.84], "O53": [12.54, 9.32, 1.3], "O54": [4.41, 9.38, 5.0], "O55": [2.66, 4.94, 8.53], "O56": [8.76, 9.47, 2.63], "O57": [1.33, 1.09, 9.44], "O58": [4.0, 6.78, 5.33], "O59": [2.11, 2.72, 7.11], "O60": [9.91, 11.01, 9.13], "O62": [9.17, 7.89, 4.8], "O63": [5.59, 4.67, 4.53], "O64": [1.27, 4.72, 1.98], "O65": [11.5, 7.89, 9.37], "O66": [11.7, 1.54, 8.1], "O67": [0.5, 7.3, 10.98], "O68": [11.1, 4.8, 1.12], "Te69": [3.38, 4.28, 10.23], "Te70": [10.68, 2.68, 6.21], "Te72": [6.56, 2.71, 11.3], "Te73": [5.63, 10.21, 3.7], "Te74": [8.49, 10.6, 8.07], "Te75": [4.59, 9.98, 7.79], "Te76": [9.5, 2.56, 9.42], "Te77": [5.64, 5.55, 1.91], "Te78": [5.81, 10.86, 11.35], "Te79": [6.33, 1.67, 7.72], "Te80": [10.08, 0.75, 2.71], "Te81": [11.67, 6.41, 1.93], "Te83": [1.24, 10.76, 0.89], "Te84": [8.23, 7.69, 3.15], "Te85": [3.08, 7.61, 0.8], "Te86": [4.67, 2.02, 2.83], "Te87": [9.26, 3.93, 0.93], "Te88": [2.68, 1.24, 8.22], "Te90": [12.03, 8.79, 11.11], "Te91": [7.28, 3.69, 4.53], "Te92": [8.54, 9.91, 0.76], "Te93": [2.96, 8.14, 4.47], "Te94": [1.0, 3.12, 0.99], "Te95": [-0.25, 11.45, 8.19], "Te96": [9.83, 7.11, 8.74], "Te97": [1.97, 7.64, 9.1], "Te98": [1.28, 4.88, 4.05], "Te99": [6.93, 7.0, 6.63], "Te100": [10.68, 9.58, 5.8], "Te101": [7.06, 7.76, 10.84], "V102": [9.89, 6.01, 5.22]}}]}